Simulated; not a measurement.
{"formula": "Al2Se3", "space_group": "I4_1md", "property": "spin–orbit splittings at the band edges", "method": {"name": "r²SCAN with spin–orbit coupling", "program": "dft", "known_error": "In our tests on 11 semiconductors with no atom heavier than tellurium, r²SCAN's split-off energies were typically 5% under the measured ones (in Carrier and Wei, arXiv:cond-mat/0403409), while its gaps are usually too narrow, and its spin splittings have had only one test against measurement (Sakano et al., arXiv:1205.3005)."}, "notes": ["The bands, and so the gap, were made self-consistent with spin–orbit coupling, with no atom moved.", "The remaining notes are on the crystal's structure and ground state.", "The gap in r²SCAN+rVV10 is typically 20 to 30% too narrow, by our tests."], "caution": "The crystal's structure or ground state is in some doubt; see the notes after the results.", "values": {"r²SCAN_gap_without_the_coupling_eV": 3.05, "r²SCAN_gap_with_the_coupling_eV": 2.97, "valence_top_at": "Γ", "conduction_bottom_at": "Γ", "valence_spin_splitting_meV": 0, "valence_spin_splitting_coefficient_α_eV_Å": "under 0.05", "conduction_spin_splitting_meV": 0, "conduction_spin_splitting_coefficient_α_eV_Å": 0.06}, "measured": ["Measured on Al2Se3 (wurtzite, P63mc): band gap 3.1 eV (298 K).", "Measured on Al2Se3 (α): band gap 3.1 eV."], "structure": {"cell": {"a": 7.055, "c": 10.935}, "sites": [["Al", "8b", 0, 0.2296, 0], ["Se", "4a", 0, 0, 0.6255], ["Se", "8b", 0, 0.2458, 0.2196]], "relaxed_in": "r²SCAN+rVV10", "starting_structure": "a calculated one from the Open Quantum Materials Database"}, "ground_state": {"method": "r²SCAN+rVV10", "program": "dft", "energy_above_hull_meV_per_atom": 25, "magnetic_order": "none"}, "notes_on_the_results": {"notes": ["Without the coupling, neither edge is a threefold level that lies clear of the other bands, so no split-off energy is given.", "Spins at the valence edge: the band's two branches lie within 1 meV of each other. Near Γ they have no splitting that is linear in k, or one with a coefficient under 0.05 eV Å. The fit gives about 0.014, which is too small to be resolved here.", "Spins at the conduction edge: the band's two branches lie within 1 meV of each other. Near Γ they part by 2αk, with a linear coefficient α of 0.06 eV Å across [0 0 1] and next to nothing along it. The spins circle round the point at right angles to k, in Rashba's pattern. Their component along any one axis makes up at most 50% of their squared length, with each direction of k weighted by its splitting squared. Rashba's pattern makes up 100% of the spins' squared length, with the same weights.", "The remaining notes are on the crystal's structure and ground state.", "The crystal lies 25 meV per atom above another structure of this formula, one built by analogy with a form of GaCrSe₃, in space group Pnma.", "Another structure of this formula, a measured one (COD 2310488) in space group Cc, lies 20 meV per atom below the crystal."]}, "run_times": {"this_property": ["r²SCAN single point, 2 runs (10 atoms): 11 s (75 k-points) and 13 s (144 k-points) on 4 vCPUs (AMD EPYC).", "r²SCAN single point with band energies, 4 runs (10 atoms, 75 k-points): from 10 s (bands at 5 k-points) to 19 s (bands at 42 k-points) on 4 vCPUs (AMD EPYC), summing to 53 s.", "r²SCAN+SOC single point with band energies (10 atoms, 75 k-points, with a search for the band edges over many further k-points): 32 s on 16 vCPUs (AMD EPYC).", "Together these used 14 vCPU-minutes."]}}